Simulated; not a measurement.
{"formula": "Mn5Al", "space_group": "Cmmm", "property": "relaxed structure and formation energy", "method": {"name": "r²SCAN", "program": "dft", "known_error": "On magnetic metals in our tests, it missed measured formation enthalpies by 0.08 eV per atom and volumes by 2% on average. Its competing phases and elements may have used one too. Put on one zero, their energies agreed within 0.13 meV per atom in nine of ten, but about one magnetic run in fifty ended in another state."}, "notes": ["DFT took every step of the relaxation. No distortion of lower symmetry was looked for, except any that an order of spins or orbitals brings, so the crystal may be unstable against one.", "The hull is built from a list of measured and predicted phases of these elements, in the same method. Most of those were relaxed by a learned potential and then loosely by DFT, which in a few left the potential's cell as it was.", "In our tests the cohesive energies of 22 transition metals missed by 0.4 eV per atom on average, and a compound carries its elements' errors in proportion.", "The states at the Fermi level are averaged over about 0.1 eV.", "A label such as Mn1 counts that element's sites, in the structure's order.", "The formation energy is relative to antiferromagnetic δ-Mn (lower in r²SCAN than its usual form) and fcc Al.", "Our list of phases has no other structure of this formula, so none was compared.", "r²SCAN can give a metal moments that are too large, or that the real one lacks, and can choose the wrong order.", "r²SCAN's large moments on Mn made several metals' volumes over 5% too large in our tests."], "caution": "Some of these results are doubtful; see the notes after them.", "structure": {"cell": {"a": 4.358, "b": 9.27, "c": 4.367}, "sites": [["Mn", "2a", 0, 0, 0], ["Mn", "4i", 0, 0.3326, 0], ["Mn", "4j", 0, 0.1732, 0.5], ["Al", "2c", 0.5, 0, 0.5]], "relaxed_in": "r²SCAN", "before_relaxation": {"source": "a guess, made by putting other elements into a known structure and scaling its cell", "space_group": "Cmmm", "cell": {"a": 3.604, "b": 10.781, "c": 3.599}, "sites": [["Mn", "2a", 0, 0, 0], ["Mn", "4i", 0, 0.3311, 0], ["Mn", "4j", 0, 0.1673, 0.5], ["Al", "2c", 0.5, 0, 0.5]]}}, "values": {"formation_energy_eV_per_atom": -0.107, "energy_above_hull_meV_per_atom": 17, "cohesive_energy_eV_per_atom": 3.4, "band_gap_eV": 0.0, "states_at_fermi_level_per_eV_per_atom": 0.59, "unenhanced_sommerfeld_coefficient_mJ_per_K2_per_mol_of_atoms": 1.4, "density_g_per_cm3": 5.68, "volume_Å3_per_atom": 14.7, "magnetic_order": "antiferromagnetic", "kind_of_order_is_decided_in_this_method": true, "net_moment_μB_per_formula_unit": 0.0, "dimensions_of_bonding": 3, "is_polar": false, "nearest_neighbours_Å": {"Mn–Mn": 2.6, "Mn–Al": 2.68}, "neighbours": {"Mn1": "10 Mn (4 at 2.68, 4 at 2.71 and 2 at 3.08 Å) and 4 Al at 3.08 Å", "Mn2": "12 Mn (6 at 2.64 to 2.68 and 6 at 3.08 to 3.10 Å) and 2 Al at 2.68 Å", "Mn3": "10 Mn (6 at 2.60 to 2.71 and 4 at 3.08 Å) and 3 Al (2 at 2.71 and 1 at 3.03 Å)", "Al": "14 Mn at 2.68 to 3.08 Å"}, "lowest_mixture_of_other_formulas": [{"formula": "Mn3Al", "space_group": "I4/mmm", "share_of_atoms": 0.667, "formation_energy_eV_per_atom": -0.186, "structure_is_from": "our own calculations"}, {"formula": "Mn", "share_of_atoms": 0.333}], "energy_above_that_mixture_meV_per_atom": 17}, "notes_on_the_results": {"notes": ["The crystal's relaxation moved far from the starting structure.", "Started from a learned potential's guess instead, DFT relaxes the crystal into another form, which isn't clearly lower."]}, "run_times": {"relaxation_and_ground_state": ["The learned potential PET-OMat, first guess at the structure, which DFT may not use (6 atoms): 7 s on 4 vCPUs (AMD EPYC).", "r²SCAN single point, 3 runs (6 atoms, spin-polarised): from 30 s (540 k-points, light settings) to 56 s (120 k-points) on 4 vCPUs (AMD EPYC), summing to 2.1 min.", "r²SCAN relaxation, 17 runs (spin-polarised): from 10 s (12 atoms, 216 k-points, 4 steps) to 32 s (12 atoms, 486 k-points, 9 steps) on 16 vCPUs (AMD EPYC), summing to 5.5 min.", "r²SCAN relaxation (6 atoms, 216 k-points, spin-polarised, 6 steps): 10 s on 4 vCPUs (AMD EPYC).", "r²SCAN single point, 53 runs (spin-polarised): from 7 s (6 atoms, 160 k-points) to 33 s (12 atoms, 240 k-points, light settings) on 4 vCPUs, summing to 12 min.", "r²SCAN single point, 41 runs (12 atoms, spin-polarised): from 6 s (270 k-points, light settings) to 19 s (540 k-points) on 16 vCPUs (AMD EPYC), summing to 6.5 min.", "r²SCAN single point with band energies (12 atoms, 486 k-points, bands at 246 k-points, spin-polarised): 22 s on 16 vCPUs (AMD EPYC).", "Together these used 4.2 vCPU-hours."]}}